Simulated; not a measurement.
{"formula": "C30H24CuN6O10S2", "space_group": "P-1", "property": "magnetic ground state among collinear orders", "method": {"name": "r²SCAN+rVV10", "program": "dft", "known_error": "On insulators without a U in our tests, it told rightly whether a magnet has a net moment or is an antiferromagnet in 124 of 135, missed measured ordered moments by 0.4 μB on average, and gave an order to 9 of 22 that really have none. Its competing phases and elements may have used any of our builds. Put on one zero, their energies agreed within 0.13 meV per atom in nine of ten, but about one magnetic run in fifty ended in another state."}, "notes": ["The moments are spins alone, and a site's is that within a sphere whose radius is about 0.4 of its atom's shortest bond.", "A label such as N1 counts that element's sites, in the structure's order.", "Without a U, the gap in r²SCAN+rVV10 of a compound with moments on an open d shell can be several times too narrow."], "caution": "Some of these results are doubtful; see the notes after them.", "structure": {"cell": {"a": 6.922, "b": 9.531, "c": 12.252, "alpha": 99.93, "beta": 106.79, "gamma": 98.19}, "sites": [["N", "2i", 0.1374, 0.8346, 0.0145], ["N", "2i", 0.2554, -0.0002, 0.5899], ["N", "2i", 0.3316, 0.8829, 0.8917], ["H", "2i", 0.0433, 0.4972, 0.6049], ["H", "2i", 0.0611, 0.6903, 0.6341], ["H", "2i", 0.1366, 0.1935, 0.8613], ["H", "2i", 0.1619, 0.3809, 0.7498], ["H", "2i", 0.1337, 0.9749, 0.3589], ["H", "2i", 0.2336, 0.6122, 0.7327], ["H", "2i", 0.2279, 0.9348, 0.8475], ["H", "2i", 0.3165, 0.4435, 0.15], ["H", "2i", 0.3437, 0.5776, 0.419], ["H", "2i", 0.4457, 0.8573, 0.8597], ["H", "2i", 0.4662, 0.7538, 0.3133], ["H", "2i", 0.5178, 0.3704, 0.3632], ["Cu", "1a", 0, 0, 0], ["C", "2i", 0.0347, 0.2699, 0.8579], ["C", "2i", 0.0487, 0.3767, 0.7949], ["C", "2i", 0.0761, 0.5965, 0.6732], ["C", "2i", 0.0777, 0.521, 0.2072], ["C", "2i", 0.1087, 0.7371, 0.083], ["C", "2i", 0.2238, 0.5262, 0.1489], ["C", "2i", 0.2366, 0.1405, 0.2175], ["C", "2i", 0.2381, 0.6354, 0.0884], ["C", "2i", 0.2476, 0.0726, 0.4068], ["C", "2i", 0.2802, 0.8105, 0.9659], ["C", "2i", 0.318, 0.1706, 0.3482], ["C", "2i", 0.3279, 0.1031, 0.5279], ["C", "2i", 0.4657, 0.2958, 0.4111], ["C", "2i", 0.4741, 0.2275, 0.5924], ["C", "2i", 0.4576, 0.6754, 0.4675], ["O", "2i", 0.0658, 0.0489, 0.1703], ["O", "2i", 0.0686, 0.411, 0.2649], ["O", "2i", 0.1408, 0.8843, 0.5316], ["O", "2i", 0.3122, 0.0339, 0.6973], ["O", "2i", 0.3355, 0.2005, 0.1621], ["S", "2i", 0.4026, 0.6695, 0.0074]], "relaxed_in": "r²SCAN+rVV10", "starting_structure": "a measured one from the Crystallography Open Database"}, "values": {"magnetic_order": "ferromagnetic", "kind_of_order_is_decided_in_this_method": false, "net_moment_μB_per_formula_unit": 1.0, "magnetisation_T": 0.016, "site_moments_μB": {"N1": 0.05, "Cu": 0.65, "O1": 0.07}, "list_of_orders": [{"order": "spins opposed in all of the Cu–Cu pairs at 6.92 Å, none at 9.53 Å and none at 12.21 Å", "energy_meV_per_magnetic_atom": -0.1}, {"order": "spins opposed in all of the Cu–Cu pairs at 6.92 Å, none at 9.53 Å and all at 12.21 Å", "energy_meV_per_magnetic_atom": -0.1}, {"order": "spins opposed in none of the Cu–Cu pairs at 6.92 Å, all at 9.53 Å and none at 12.21 Å", "energy_meV_per_magnetic_atom": -0.1}, {"order": "spins opposed in none of the Cu–Cu pairs at 6.92 Å, all at 9.53 Å and all at 12.21 Å", "energy_meV_per_magnetic_atom": -0.1}, {"order": "parallel spins", "energy_meV_per_magnetic_atom": 0}]}, "ground_state": {"method": "r²SCAN+rVV10", "program": "dft", "energy_above_hull_meV_per_atom": 315}, "notes_on_the_results": {"notes": ["By their coarse meshes of k-points, the list's energies can be several meV off.", "The lowest orders that were compared lie within 1 meV per magnetic atom of each other, so in this method the crystal would order only below about 10 K, if at all, unless other pairs of spins couple more strongly.", "Its volume ends 5% smaller than in the measured structure from which it began. The calculation leaves out thermal and zero-point expansion.", "The magnetic order is undecided, since the lowest states are too close to rank with confidence. One of them has opposed spins and no net moment, and the values are for another.", "No state is clearly lower than this one, of those found from nine collinear starts. The list's distances and energies, per Cu, are from rougher runs with fewer k-points, on the structure relaxed from parallel spins. With the full k-points, and relaxed only where that promised a gain, the best other state lies 0.1 meV per Cu lower. That is so slight that parallel spins are shown by convention. The list leaves out further states, from 0.0 up."]}}